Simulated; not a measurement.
{"formula": "Ba2YSbO6", "space_group": "Fm-3m", "property": "point defect", "of": {"defect": "O vacancy"}, "method": {"name": "r²SCAN supercell at one k-point, searched from several starting structures in PBEsol, corrected for its size, and set against HSE06's band edges", "program": "VASP 6.6.1, with our DFT code for the band edges and the permittivity, and pydefect 0.10.1 for the correction", "known_error": "Seven anion vacancies' levels were 0.6 eV from measured ones on average; formation energies were 0.5 eV off for Schottky and Frenkel pairs, nearly all in halides, and a like calculation of neutral oxygen vacancies was 0.8 eV off."}, "notes": ["Only the nearest neighbours are listed, so longer bonds may be left out.", "The remaining notes are on the crystal's structure and ground state.", "The gap in r²SCAN is typically 20 to 30% too narrow, by our tests."], "caution": "Some of these results are doubtful; see the notes after them.", "values": {"stable_charges": null, "transition_levels": null, "formation_energy_with_fermi_level_at_valence_band_top_eV": null, "formation_energy_with_fermi_level_in_mid_gap_eV": null}, "structure": {"cell": {"a": 8.434}, "sites": [["Ba", "8c", 0.25, 0.25, 0.25], ["Y", "4a", 0, 0, 0], ["Sb", "4b", 0.5, 0.5, 0.5], ["O", "24e", 0.2639, 0, 0]], "relaxed_in": "r²SCAN", "starting_structure": "a calculated one from the Materials Project"}, "ground_state": {"method": "r²SCAN", "program": "our DFT code", "energy_above_hull_meV_per_atom": 0, "magnetic_order": "none"}, "notes_on_the_results": {"notes": ["Charges from +2 to −4 were calculated, in a supercell of 60 atoms whose images lie 10.3 Å apart. There, at one mean-value k-point, away from Γ, VASP relaxed 20 defect structures with PBEsol, and then, with r²SCAN, the best at each charge that the defect held. A relaxation stops, often at its first step in the second functional, once it is predicted to gain under 4 meV more in the first or 8 meV in the second, and that gain is counted. One that runs out of steps may have up to 50 meV left. The size correction (after Kumagai and Oba) uses a static permittivity of 22.", "The band edges are HSE06's, by our DFT code, 5.7 eV apart. Aligned by the mean electrostatic potential, HSE06's valence-band top lies 0.79 eV below r²SCAN's, and its conduction-band bottom 0.27 eV above r²SCAN's, whose gap is 4.67 eV with the supercell's settings. These values leave out spin–orbit coupling, which hardly changes the ground state's gap. Unless it is said below, a deep level stays put while those edges move, so its depth changes by that edge's shift.", "The defect's levels aren't settled, since at a charge of −4 the whole cell rearranged. Started from the same rearrangement, the perfect supercell gains nothing that matters in PBEsol, so the rearrangement is the defect's own, and reaches too far for this cell.", "The study goes on without counting those runs of the defect, so none of the numbers below is settled. As the Fermi level rises through the gap, the defect's charge goes from +2 to +1, then 0, then −2, then −4. (+2/+1) lies 2.53 eV above the valence-band top and 3.20 eV below the conduction-band bottom. (+1/0) lies 2.64 eV above the valence-band top and 3.08 eV below the conduction-band bottom. (0/−2) lies 4.87 eV above the valence-band top and 0.86 eV below the conduction-band bottom. It takes more than one electron at once (negative U), and there the charge −1 lies 0.42 eV higher. (−2/−4) lies 5.04 eV above the valence-band top and 0.68 eV below the conduction-band bottom. It takes more than one electron at once (negative U), and there the charge −3 lies 0.24 eV higher.", "At a charge of +2, its nearest Sb (at first 1.99 Å away) moves about 0.1 Å outwards, and its nearest Y (at first 2.23 Å away) moves about 0.1 Å outwards. At a charge of +1, with one unpaired electron and 79% of the atoms' spin on one Sb and four O, its nearest Sb (at first 1.99 Å away) moves by under 0.05 Å on average, and its nearest Y (at first 2.23 Å away) moves about 0.1 Å outwards. At a charge of 0, its nearest Sb (at first 1.99 Å away) moves about 0.2 Å inwards, and its nearest Y (at first 2.23 Å away) moves about 0.1 Å outwards. At a charge of −2, its nearest Sb (at first 1.99 Å away) moves about 0.2 Å inwards, and its nearest Y (at first 2.23 Å away) moves about 0.15 Å inwards. At a charge of −4, one O atom nearby moves 1.0 Å, to lie between two empty sites, and then has 1 Y at 2.07 Å, 2 Ba at 2.43 to 2.56 Å and 1 Sb at 2.55 Å, while one other O atom moves 1.0 Å towards the site.", "Formation energy, not settled: 1.52 eV with the Fermi level in mid-gap (−3.65 eV at the valence-band top and −1.56 eV at the conduction-band bottom), under the conditions of growth that favour the defect most, with a chemical potential, counted from the element at 0 K, of −3.33 eV for O, in equilibrium with solid Ba₄YSbO₈ (structure by analogy), solid Ba₃Sb₄O from the Materials Project and solid BaY₂O₄ from the Materials Project. Under the conditions that favour it least, it costs 2.23 eV more. Where the energy is below zero, the defect would form until it had moved the Fermi level.", "At a charge of +1 the defect can capture an electron from the conduction-band bottom, which frees 3.08 eV. Its luminescence isn't settled, since its levels aren't, so these numbers are only for information. The atoms then move, by 2.9 amu^½ Å in mass-weighted distance, and give 1.26 eV to phonons, so the emission peaks at 1.82 eV. Of that relaxation, 0.41 eV is the correction for the cell's size, mostly for the ions' polarisation beyond it. The motion and its forces are only those within the cell. By the forces that set off that motion, the phonons' mean energy is 56 meV, and so the Huang–Rhys factor is 22. That makes the band 0.62 eV wide at half its height in the cold, and 0.70 eV at 300 K. The two states' parabolas cross 0.66 eV up, which is the classical barrier to capture without light. Any error in HSE06's gap passes into these energies.", "At a charge of −4 at least one starting structure didn't settle, or rearranged the whole cell, and is left out. At a charge of −4 the defect has more electrons than its kind usually holds. The extra electrons may be trapped on the host's atoms beside it, and no run shows whether they would be lower if trapped far away.", "These further numbers aren't settled. Another state at a charge of −4 isn't counted, since the whole cell rearranged. If it is counted, then by r²SCAN's own states, at +2, +1, 0, −1, −2, −3 and −4, (−2/−4) lies 0.84 eV below the conduction-band bottom."]}, "run_times": {"this_property": ["Our DFT code, HSE06 single point with band energies (10 atoms, 4×4×4 k-mesh, bands at 1 k-point): 16 s on 16 vCPUs (AMD EPYC).", "Our DFT code, r²SCAN single point with band energies (10 atoms, 5×5×5 k-mesh, bands at 4 k-points): 8 s on 4 vCPUs (Intel Xeon).", "Our DFT code, r²SCAN DFPT Γ-point phonons, permittivity and Born charges with their ground state (10 atoms, 4×4×4 k-mesh, further k-points of its own for the field's response): 40 s on 4 vCPUs (AMD EPYC).", "pydefect, finite-size charge corrections, 26 runs: 2 to 3 s each on 4 vCPUs, summing to 65 s.", "Its runs, timed or not, include those on the perfect crystal, and any on an element, but not those behind its hull of competing phases."]}}